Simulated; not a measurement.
{"series": "A lone H atom going under conductors' faces", "what_changes": "the face", "about": "These values are gathered from the members' own records, and the series may have further members that aren't given here. A pair of members is compared in the methods that have both. The methods disagree on it if two put it in opposite orders, each by more than any stated margin, and it's otherwise too close to tell if one is within that margin. Signs are counted likewise. A percentage is null where the mean size is within the margin. Agreement between methods doesn't show that they're right.", "quantities": [{"quantity": "the shallow state's energy over that on the face, in eV", "methods_and_checks": ["Plane-wave PAW DFT in VASP 6.6.1, with its usual datasets at 450 eV. rev-vdW-DF2 made the structures, from the proposals of the learned potential PET-MAD. RPBE, BEEF-vdW and r²SCAN+rVV10 are single points on those, with all lengths scaled to each one's own lattice. The face is an ideal one, in a small cell with no other defect, and energies are electronic unless they say otherwise. The shallow zone is the first 2 to 3 Å under the face, and the deep one the next as many. The values are for one atom going under, while any others stay on the face. Our check against measurements, mostly quoted ones, had only lone atoms in pure metals, with no halogen and only two on a lattice site. It added the interstitials' zero-point energies. For the deepest H's energy against the enthalpy of solution in the bulk, in 14 cases (H), rev-vdW-DF2 was off by a mean 0.11 eV (24% of their mean size), and by 21% in the changes between them, which met our mark. The first figure is 42% in RPBE, 52% in BEEF-vdW and 23% in r²SCAN+rVV10. For the face's state against the deepest, beside the enthalpy of segregation, in 15 cases (C, S, Si and H), rev-vdW-DF2 was off by a mean 0.29 eV (23% of their mean size), and by 56% in the changes between them, which missed our mark. The first figure is 25% in RPBE, 25% in BEEF-vdW and 30% in r²SCAN+rVV10. Those on a lattice site were off by 0.70 eV (50%) and 0.75 eV (79%), against measurements that we had marked beforehand as weak. For the barriers against measured ones, most of which are of diffusion in the bulk and were set beside the inner hop's, in 15 cases (C, H, N and O), rev-vdW-DF2 was off by a mean 0.24 eV (18% of their mean size), and by 34% in the changes between them, which missed our mark. The first figure is 17% in RPBE, 19% in BEEF-vdW and 19% in r²SCAN+rVV10."], "members": [{"member": "Al(111)", "rev-vdW-DF2": 0.4, "RPBE": 0.47, "BEEF-vdW": 0.49, "r²SCAN+rVV10": 0.52}, {"member": "Al₃Sc(111)", "rev-vdW-DF2": 0.6, "RPBE": 0.66, "BEEF-vdW": 0.7, "r²SCAN+rVV10": 0.72}, {"member": "Al₃Ta(110)", "note": "The top before the deep state has a minimum on its outer side that lies 0.21 eV under that side's state, so the barrier from there is that much higher.", "rev-vdW-DF2": 0.41, "RPBE": 0.46, "BEEF-vdW": 0.53, "r²SCAN+rVV10": 0.45}, {"member": "Al₃Ti(110)", "rev-vdW-DF2": 0.25, "RPBE": 0.28, "BEEF-vdW": 0.32, "r²SCAN+rVV10": 0.29}, {"member": "C54-TiSi₂(111)", "rev-vdW-DF2": 0.7, "RPBE": 0.77, "BEEF-vdW": 0.81, "r²SCAN+rVV10": 0.78}, {"member": "C54-TiSi₂(131)", "rev-vdW-DF2": 0.69, "RPBE": 0.7, "BEEF-vdW": 0.77, "r²SCAN+rVV10": 0.71}, {"member": "Co(0001)", "rev-vdW-DF2": 0.82, "RPBE": 0.79, "BEEF-vdW": 0.81, "r²SCAN+rVV10": 0.9}, {"member": "CoSi(100)", "note": "The clean slab may be a magnet, as its test with spin gave no usable energy.", "rev-vdW-DF2": 0.84, "RPBE": 0.85, "BEEF-vdW": 0.91, "r²SCAN+rVV10": 0.95}, {"member": "CoSi₂(110)", "rev-vdW-DF2": 1.0, "RPBE": 1.01, "BEEF-vdW": 1.05, "r²SCAN+rVV10": 1.17}, {"member": "CoSi₂(111)", "rev-vdW-DF2": 1.13, "RPBE": 1.14, "BEEF-vdW": 1.16, "r²SCAN+rVV10": 1.3}, {"member": "CsCl-type RuSi(110)", "rev-vdW-DF2": 1.1, "RPBE": 1.11, "BEEF-vdW": 1.15, "r²SCAN+rVV10": 1.19}, {"member": "Cu(100)", "rev-vdW-DF2": 0.7, "RPBE": 0.65, "BEEF-vdW": 0.64, "r²SCAN+rVV10": 0.82}, {"member": "Cu(110)", "rev-vdW-DF2": 0.53, "RPBE": 0.49, "BEEF-vdW": 0.51, "r²SCAN+rVV10": 0.58}, {"member": "Cu(111)", "rev-vdW-DF2": 0.7, "RPBE": 0.67, "BEEF-vdW": 0.69, "r²SCAN+rVV10": 0.78}, {"member": "Ir(100)", "note": "The state on the face wasn't fully relaxed, and has a force of 0.03 eV/Å.", "rev-vdW-DF2": 1.75, "RPBE": 1.68, "BEEF-vdW": 1.67, "r²SCAN+rVV10": 1.86}, {"member": "Ir(111)", "rev-vdW-DF2": 1.65, "RPBE": 1.58, "BEEF-vdW": 1.59, "r²SCAN+rVV10": 1.71}, {"member": "Ir(211)", "rev-vdW-DF2": 1.57, "RPBE": 1.51, "BEEF-vdW": 1.5, "r²SCAN+rVV10": 1.65}, {"member": "IrAl(110)", "rev-vdW-DF2": 1.38, "RPBE": 1.41, "BEEF-vdW": 1.43, "r²SCAN+rVV10": 1.53}, {"member": "IrSi(011)", "note": "The top before the deep state has a whole plane of the film shifted sideways by 0.3 Å, so its energy may depend on the slab's size.", "rev-vdW-DF2": 1.05, "RPBE": 1.05, "BEEF-vdW": 1.12, "r²SCAN+rVV10": 1.17}, {"member": "MnP-type RhSi(011)", "rev-vdW-DF2": 0.85, "RPBE": 0.8, "BEEF-vdW": 0.84, "r²SCAN+rVV10": 0.89}, {"member": "Mo(100)", "rev-vdW-DF2": 1.22, "RPBE": 1.23, "BEEF-vdW": 1.25, "r²SCAN+rVV10": 1.27}, {"member": "Mo(110)", "rev-vdW-DF2": 1.44, "RPBE": 1.42, "BEEF-vdW": 1.46, "r²SCAN+rVV10": 1.5}, {"member": "Mo(111)", "note": "The top before the shallow state may be a magnet, as its test with spin gave no usable energy.", "rev-vdW-DF2": 1.09, "RPBE": 1.1, "BEEF-vdW": 1.15, "r²SCAN+rVV10": 1.15}, {"member": "Mo(321)", "rev-vdW-DF2": 1.33, "RPBE": 1.35, "BEEF-vdW": 1.38, "r²SCAN+rVV10": 1.42}, {"member": "Mo₃Si(110)", "rev-vdW-DF2": 0.78, "RPBE": 0.77, "BEEF-vdW": 0.82, "r²SCAN+rVV10": 0.79}, {"member": "Nb(110)", "rev-vdW-DF2": 0.69, "RPBE": 0.7, "BEEF-vdW": 0.73, "r²SCAN+rVV10": 0.7}, {"member": "Ni(100)", "rev-vdW-DF2": 0.7, "RPBE": 0.66, "BEEF-vdW": 0.66, "r²SCAN+rVV10": 0.85}, {"member": "Ni(111)", "rev-vdW-DF2": 0.68, "RPBE": 0.64, "BEEF-vdW": 0.66, "r²SCAN+rVV10": 0.76}, {"member": "NiAl(100)", "note": "The clean slab may be a magnet, as its test with spin gave no usable energy.", "rev-vdW-DF2": 1.28, "RPBE": 1.33, "BEEF-vdW": 1.47, "r²SCAN+rVV10": 1.4}, {"member": "NiAl(110)", "rev-vdW-DF2": 0.91, "RPBE": 0.92, "BEEF-vdW": 0.96, "r²SCAN+rVV10": 1.04}, {"member": "NiSi(010)", "rev-vdW-DF2": 1.15, "RPBE": 1.22, "BEEF-vdW": 1.3, "r²SCAN+rVV10": 1.29}, {"member": "NiSi(111)", "note": "The top before the shallow state may be too high, as another route couldn't be settled in DFT. Its proposed saddle didn't converge.", "rev-vdW-DF2": 1.27, "RPBE": 1.31, "BEEF-vdW": 1.41, "r²SCAN+rVV10": 1.43}, {"member": "NiSi₂(111)", "rev-vdW-DF2": 1.4, "RPBE": 1.42, "BEEF-vdW": 1.46, "r²SCAN+rVV10": 1.72}, {"member": "Pd(100)", "rev-vdW-DF2": 0.37, "RPBE": 0.28, "BEEF-vdW": 0.26, "r²SCAN+rVV10": 0.37}, {"member": "Pd(111)", "rev-vdW-DF2": 0.4, "RPBE": 0.34, "BEEF-vdW": 0.33, "r²SCAN+rVV10": 0.42}, {"member": "Pt(111)", "rev-vdW-DF2": 0.85, "RPBE": 0.77, "BEEF-vdW": 0.78, "r²SCAN+rVV10": 0.88}, {"member": "PtSi(011)", "note": "The state on the face may be a magnet, as its test with spin gave no usable energy. The shallow state has one of the film's atoms 1.4 Å off its site, so its energy includes that rearrangement. The top before the deep state isn't on PET-MAD's lowest route, which gave none in DFT, so it may be too high. The path has a hump, at which no saddle was found.", "rev-vdW-DF2": 1.54, "RPBE": 1.55, "BEEF-vdW": 1.65, "r²SCAN+rVV10": 1.62}, {"member": "Rh(100)", "rev-vdW-DF2": 0.9, "RPBE": 0.8, "BEEF-vdW": 0.79, "r²SCAN+rVV10": 0.95}, {"member": "Rh(110)", "rev-vdW-DF2": 0.71, "RPBE": 0.63, "BEEF-vdW": 0.63, "r²SCAN+rVV10": 0.72}, {"member": "Rh(111)", "rev-vdW-DF2": 0.76, "RPBE": 0.68, "BEEF-vdW": 0.69, "r²SCAN+rVV10": 0.79}, {"member": "Rh(211)", "rev-vdW-DF2": 0.81, "RPBE": 0.74, "BEEF-vdW": 0.74, "r²SCAN+rVV10": 0.85}, {"member": "RhAl(110)", "rev-vdW-DF2": 1.16, "RPBE": 1.17, "BEEF-vdW": 1.2, "r²SCAN+rVV10": 1.3}, {"member": "Ru(0001)", "rev-vdW-DF2": 1.07, "RPBE": 1.01, "BEEF-vdW": 1.01, "r²SCAN+rVV10": 1.1}, {"member": "Ru(10-10)", "rev-vdW-DF2": 1.06, "RPBE": 0.99, "BEEF-vdW": 1.0, "r²SCAN+rVV10": 1.09}, {"member": "Ru(10-11)", "rev-vdW-DF2": 1.09, "RPBE": 1.03, "BEEF-vdW": 1.02, "r²SCAN+rVV10": 1.12}, {"member": "Ru(10-15)", "rev-vdW-DF2": 1.02, "RPBE": 0.98, "BEEF-vdW": 0.98, "r²SCAN+rVV10": 1.06}, {"member": "RuAl(100)", "note": "The shallow state has an imaginary mode, of 165i cm⁻¹, so a lower structure may lie near.", "rev-vdW-DF2": 0.72, "RPBE": 0.73, "BEEF-vdW": 0.9, "r²SCAN+rVV10": 0.65}, {"member": "RuAl(110)", "rev-vdW-DF2": 1.01, "RPBE": 1.02, "BEEF-vdW": 1.03, "r²SCAN+rVV10": 1.1}, {"member": "ScSi(010)", "note": "The top before the deep state may be a magnet, as its test with spin gave no usable energy.", "rev-vdW-DF2": 0.74, "RPBE": 0.85, "BEEF-vdW": 0.86, "r²SCAN+rVV10": 0.85}, {"member": "TaSi₂(10-12)", "rev-vdW-DF2": 0.89, "RPBE": 0.9, "BEEF-vdW": 0.92, "r²SCAN+rVV10": 0.95}, {"member": "Ti(0001)", "note": "The clean slab is 0.02 eV lower with spin in rev-vdW-DF2, with a moment of 5.1 μB. Every method's energy includes that gain, and the structure wasn't relaxed with it. The shallow state is 0.02 eV lower with spin in rev-vdW-DF2, with a moment of 5.5 μB. Every method's energy includes that gain, and the structure wasn't relaxed with it. The deep state is 0.02 eV lower with spin in rev-vdW-DF2, with a moment of 5.5 μB. Every method's energy includes that gain, and the structure wasn't relaxed with it.", "rev-vdW-DF2": 0.62, "RPBE": 0.66, "BEEF-vdW": 0.7, "r²SCAN+rVV10": 0.64}, {"member": "TiN(100)", "note": "The state on the face may be a magnet, as its test with spin gave no usable energy.", "rev-vdW-DF2": 1.74, "RPBE": 1.61, "BEEF-vdW": 1.7, "r²SCAN+rVV10": 2.0}, {"member": "TiSi(210)", "rev-vdW-DF2": 0.08, "RPBE": 0.13, "BEEF-vdW": 0.14, "r²SCAN+rVV10": 0.1}, {"member": "Ti₅Si₃(0001)", "rev-vdW-DF2": 0.77, "RPBE": 0.84, "BEEF-vdW": 0.83, "r²SCAN+rVV10": 0.87}, {"member": "W(100)", "rev-vdW-DF2": 1.65, "RPBE": 1.68, "BEEF-vdW": 1.72, "r²SCAN+rVV10": 1.74}, {"member": "W(110)", "rev-vdW-DF2": 1.73, "RPBE": 1.72, "BEEF-vdW": 1.77, "r²SCAN+rVV10": 1.81}, {"member": "ZrSi₂(021)", "rev-vdW-DF2": 0.82, "RPBE": 0.89, "BEEF-vdW": 0.94, "r²SCAN+rVV10": 0.93}, {"member": "hexagonal MoSi₂(10-11)", "rev-vdW-DF2": 1.11, "RPBE": 1.12, "BEEF-vdW": 1.14, "r²SCAN+rVV10": 1.19}, {"member": "tetragonal MoSi₂(110)", "rev-vdW-DF2": 1.11, "RPBE": 1.11, "BEEF-vdW": 1.17, "r²SCAN+rVV10": 1.18}, {"member": "tetragonal MoSi₂(112)", "rev-vdW-DF2": 1.22, "RPBE": 1.3, "BEEF-vdW": 1.38, "r²SCAN+rVV10": 1.36}, {"member": "tetragonal WSi₂(112)", "rev-vdW-DF2": 1.28, "RPBE": 1.36, "BEEF-vdW": 1.45, "r²SCAN+rVV10": 1.43}, {"member": "γ-TiAl(110)", "rev-vdW-DF2": 0.48, "RPBE": 0.51, "BEEF-vdW": 0.54, "r²SCAN+rVV10": 0.5}, {"member": "δ-Ni₂Si(100)", "note": "The clean slab may be a magnet, as its test with spin gave no usable energy.", "rev-vdW-DF2": 0.84, "RPBE": 0.87, "BEEF-vdW": 0.92, "r²SCAN+rVV10": 0.9}, {"member": "ε-TaN(10-11)", "note": "The top before the deep state is mainly a motion of other atoms than the one that goes in, so its prefactors are rough.", "rev-vdW-DF2": 1.32, "RPBE": 1.36, "BEEF-vdW": 1.39, "r²SCAN+rVV10": 1.36}, {"member": "θ-CuAl₂(001)", "rev-vdW-DF2": 0.46, "RPBE": 0.56, "BEEF-vdW": 0.61, "r²SCAN+rVV10": 0.49}], "agreement": {"margin": 0.05, "all methods": {"on_each_member's_sign": {"agree": 65, "disagree": 0}, "on_each_pair's_order": {"agree": 1756, "disagree": 51, "too_close_to_tell": 273}}, "RPBE against rev-vdW-DF2": {"on_each_member's_sign": {"agree": 65, "disagree": 0}, "on_each_pair's_order": {"agree": 1830, "disagree": 9, "too_close_to_tell": 241}, "mean_difference": -0.000769, "mean_absolute_difference_as_percent_of_the_mean_size": 4.5, "mean_absolute_difference_in_changes_between_members_as_percent_of_their_mean_size": 14.0}, "BEEF-vdW against rev-vdW-DF2": {"on_each_member's_sign": {"agree": 65, "disagree": 0}, "on_each_pair's_order": {"agree": 1790, "disagree": 22, "too_close_to_tell": 268}, "mean_difference": 0.0338, "mean_absolute_difference_as_percent_of_the_mean_size": 7.5, "mean_absolute_difference_in_changes_between_members_as_percent_of_their_mean_size": 20.0}, "r²SCAN+rVV10 against rev-vdW-DF2": {"on_each_member's_sign": {"agree": 65, "disagree": 0}, "on_each_pair's_order": {"agree": 1846, "disagree": 7, "too_close_to_tell": 227}, "mean_difference": 0.0803, "mean_absolute_difference_as_percent_of_the_mean_size": 8.6, "mean_absolute_difference_in_changes_between_members_as_percent_of_their_mean_size": 15.1}}}, {"quantity": "the deep state's energy over that on the face, in eV", "methods_and_checks": ["Plane-wave PAW DFT in VASP 6.6.1, with its usual datasets at 450 eV. rev-vdW-DF2 made the structures, from the proposals of the learned potential PET-MAD. RPBE, BEEF-vdW and r²SCAN+rVV10 are single points on those, with all lengths scaled to each one's own lattice. The face is an ideal one, in a small cell with no other defect, and energies are electronic unless they say otherwise. The shallow zone is the first 2 to 3 Å under the face, and the deep one the next as many. The values are for one atom going under, while any others stay on the face. Our check against measurements, mostly quoted ones, had only lone atoms in pure metals, with no halogen and only two on a lattice site. It added the interstitials' zero-point energies. For the deepest H's energy against the enthalpy of solution in the bulk, in 14 cases (H), rev-vdW-DF2 was off by a mean 0.11 eV (24% of their mean size), and by 21% in the changes between them, which met our mark. The first figure is 42% in RPBE, 52% in BEEF-vdW and 23% in r²SCAN+rVV10. For the face's state against the deepest, beside the enthalpy of segregation, in 15 cases (C, S, Si and H), rev-vdW-DF2 was off by a mean 0.29 eV (23% of their mean size), and by 56% in the changes between them, which missed our mark. The first figure is 25% in RPBE, 25% in BEEF-vdW and 30% in r²SCAN+rVV10. Those on a lattice site were off by 0.70 eV (50%) and 0.75 eV (79%), against measurements that we had marked beforehand as weak. For the barriers against measured ones, most of which are of diffusion in the bulk and were set beside the inner hop's, in 15 cases (C, H, N and O), rev-vdW-DF2 was off by a mean 0.24 eV (18% of their mean size), and by 34% in the changes between them, which missed our mark. The first figure is 17% in RPBE, 19% in BEEF-vdW and 19% in r²SCAN+rVV10."], "members": [{"member": "Al(111)", "rev-vdW-DF2": 0.34, "RPBE": 0.4, "BEEF-vdW": 0.43, "r²SCAN+rVV10": 0.43}, {"member": "Al₃Sc(111)", "rev-vdW-DF2": 0.87, "RPBE": 0.89, "BEEF-vdW": 0.96, "r²SCAN+rVV10": 0.98}, {"member": "Al₃Ta(110)", "note": "The top before the deep state has a minimum on its outer side that lies 0.21 eV under that side's state, so the barrier from there is that much higher.", "rev-vdW-DF2": 0.43, "RPBE": 0.47, "BEEF-vdW": 0.55, "r²SCAN+rVV10": 0.47}, {"member": "Al₃Ti(110)", "rev-vdW-DF2": 0.23, "RPBE": 0.25, "BEEF-vdW": 0.28, "r²SCAN+rVV10": 0.25}, {"member": "C54-TiSi₂(111)", "rev-vdW-DF2": 0.82, "RPBE": 0.87, "BEEF-vdW": 0.92, "r²SCAN+rVV10": 0.9}, {"member": "C54-TiSi₂(131)", "rev-vdW-DF2": 0.7, "RPBE": 0.71, "BEEF-vdW": 0.78, "r²SCAN+rVV10": 0.73}, {"member": "Co(0001)", "rev-vdW-DF2": 0.67, "RPBE": 0.65, "BEEF-vdW": 0.67, "r²SCAN+rVV10": 0.69}, {"member": "CoSi(100)", "note": "The clean slab may be a magnet, as its test with spin gave no usable energy.", "rev-vdW-DF2": 1.0, "RPBE": 0.99, "BEEF-vdW": 1.06, "r²SCAN+rVV10": 1.12}, {"member": "CoSi₂(110)", "rev-vdW-DF2": 1.04, "RPBE": 1.01, "BEEF-vdW": 1.05, "r²SCAN+rVV10": 1.16}, {"member": "CoSi₂(111)", "rev-vdW-DF2": 1.23, "RPBE": 1.23, "BEEF-vdW": 1.26, "r²SCAN+rVV10": 1.4}, {"member": "CsCl-type RuSi(110)", "rev-vdW-DF2": 1.64, "RPBE": 1.62, "BEEF-vdW": 1.67, "r²SCAN+rVV10": 1.82}, {"member": "Cu(100)", "rev-vdW-DF2": 0.54, "RPBE": 0.49, "BEEF-vdW": 0.48, "r²SCAN+rVV10": 0.65}, {"member": "Cu(110)", "rev-vdW-DF2": 0.6, "RPBE": 0.56, "BEEF-vdW": 0.58, "r²SCAN+rVV10": 0.67}, {"member": "Cu(111)", "rev-vdW-DF2": 0.71, "RPBE": 0.67, "BEEF-vdW": 0.68, "r²SCAN+rVV10": 0.8}, {"member": "Ir(100)", "note": "The state on the face wasn't fully relaxed, and has a force of 0.03 eV/Å.", "rev-vdW-DF2": 1.6, "RPBE": 1.54, "BEEF-vdW": 1.54, "r²SCAN+rVV10": 1.71}, {"member": "Ir(111)", "rev-vdW-DF2": 1.53, "RPBE": 1.47, "BEEF-vdW": 1.49, "r²SCAN+rVV10": 1.61}, {"member": "Ir(211)", "rev-vdW-DF2": 1.8, "RPBE": 1.74, "BEEF-vdW": 1.73, "r²SCAN+rVV10": 1.91}, {"member": "IrAl(110)", "rev-vdW-DF2": 1.89, "RPBE": 1.86, "BEEF-vdW": 1.9, "r²SCAN+rVV10": 2.08}, {"member": "IrSi(011)", "note": "The top before the deep state has a whole plane of the film shifted sideways by 0.3 Å, so its energy may depend on the slab's size.", "rev-vdW-DF2": 1.03, "RPBE": 1.03, "BEEF-vdW": 1.11, "r²SCAN+rVV10": 1.16}, {"member": "MnP-type RhSi(011)", "rev-vdW-DF2": 0.91, "RPBE": 0.86, "BEEF-vdW": 0.9, "r²SCAN+rVV10": 0.96}, {"member": "Mo(100)", "rev-vdW-DF2": 1.2, "RPBE": 1.21, "BEEF-vdW": 1.24, "r²SCAN+rVV10": 1.26}, {"member": "Mo(110)", "rev-vdW-DF2": 1.33, "RPBE": 1.3, "BEEF-vdW": 1.33, "r²SCAN+rVV10": 1.39}, {"member": "Mo(111)", "note": "The top before the shallow state may be a magnet, as its test with spin gave no usable energy.", "rev-vdW-DF2": 1.08, "RPBE": 1.07, "BEEF-vdW": 1.11, "r²SCAN+rVV10": 1.12}, {"member": "Mo(321)", "rev-vdW-DF2": 1.31, "RPBE": 1.32, "BEEF-vdW": 1.36, "r²SCAN+rVV10": 1.39}, {"member": "Mo₃Si(110)", "rev-vdW-DF2": 1.02, "RPBE": 0.98, "BEEF-vdW": 1.03, "r²SCAN+rVV10": 1.02}, {"member": "Nb(110)", "rev-vdW-DF2": 0.49, "RPBE": 0.51, "BEEF-vdW": 0.54, "r²SCAN+rVV10": 0.5}, {"member": "Ni(100)", "rev-vdW-DF2": 0.59, "RPBE": 0.55, "BEEF-vdW": 0.56, "r²SCAN+rVV10": 0.72}, {"member": "Ni(111)", "rev-vdW-DF2": 0.71, "RPBE": 0.66, "BEEF-vdW": 0.68, "r²SCAN+rVV10": 0.75}, {"member": "NiAl(100)", "note": "The clean slab may be a magnet, as its test with spin gave no usable energy.", "rev-vdW-DF2": 1.29, "RPBE": 1.33, "BEEF-vdW": 1.47, "r²SCAN+rVV10": 1.33}, {"member": "NiAl(110)", "rev-vdW-DF2": 1.11, "RPBE": 1.1, "BEEF-vdW": 1.16, "r²SCAN+rVV10": 1.24}, {"member": "NiSi(010)", "rev-vdW-DF2": 1.34, "RPBE": 1.38, "BEEF-vdW": 1.48, "r²SCAN+rVV10": 1.44}, {"member": "NiSi(111)", "note": "The top before the shallow state may be too high, as another route couldn't be settled in DFT. Its proposed saddle didn't converge.", "rev-vdW-DF2": 1.48, "RPBE": 1.5, "BEEF-vdW": 1.61, "r²SCAN+rVV10": 1.61}, {"member": "NiSi₂(111)", "rev-vdW-DF2": 1.81, "RPBE": 1.88, "BEEF-vdW": 1.91, "r²SCAN+rVV10": 2.19}, {"member": "Pd(100)", "rev-vdW-DF2": 0.44, "RPBE": 0.37, "BEEF-vdW": 0.36, "r²SCAN+rVV10": 0.49}, {"member": "Pd(111)", "rev-vdW-DF2": 0.54, "RPBE": 0.49, "BEEF-vdW": 0.46, "r²SCAN+rVV10": 0.6}, {"member": "Pt(111)", "rev-vdW-DF2": 1.13, "RPBE": 1.05, "BEEF-vdW": 1.04, "r²SCAN+rVV10": 1.21}, {"member": "PtSi(011)", "note": "The state on the face may be a magnet, as its test with spin gave no usable energy. The shallow state has one of the film's atoms 1.4 Å off its site, so its energy includes that rearrangement. The top before the deep state isn't on PET-MAD's lowest route, which gave none in DFT, so it may be too high. The path has a hump, at which no saddle was found.", "rev-vdW-DF2": 2.02, "RPBE": 2.02, "BEEF-vdW": 2.15, "r²SCAN+rVV10": 2.23}, {"member": "Rh(100)", "rev-vdW-DF2": 0.82, "RPBE": 0.73, "BEEF-vdW": 0.75, "r²SCAN+rVV10": 0.88}, {"member": "Rh(110)", "rev-vdW-DF2": 0.77, "RPBE": 0.69, "BEEF-vdW": 0.69, "r²SCAN+rVV10": 0.79}, {"member": "Rh(111)", "rev-vdW-DF2": 0.88, "RPBE": 0.8, "BEEF-vdW": 0.8, "r²SCAN+rVV10": 0.92}, {"member": "Rh(211)", "rev-vdW-DF2": 0.93, "RPBE": 0.85, "BEEF-vdW": 0.85, "r²SCAN+rVV10": 0.98}, {"member": "RhAl(110)", "rev-vdW-DF2": 1.56, "RPBE": 1.51, "BEEF-vdW": 1.56, "r²SCAN+rVV10": 1.71}, {"member": "Ru(0001)", "rev-vdW-DF2": 1.01, "RPBE": 0.95, "BEEF-vdW": 0.95, "r²SCAN+rVV10": 1.04}, {"member": "Ru(10-10)", "rev-vdW-DF2": 0.96, "RPBE": 0.9, "BEEF-vdW": 0.9, "r²SCAN+rVV10": 0.98}, {"member": "Ru(10-11)", "rev-vdW-DF2": 0.96, "RPBE": 0.9, "BEEF-vdW": 0.9, "r²SCAN+rVV10": 0.99}, {"member": "Ru(10-15)", "rev-vdW-DF2": 1.01, "RPBE": 0.98, "BEEF-vdW": 0.97, "r²SCAN+rVV10": 1.05}, {"member": "RuAl(100)", "note": "The shallow state has an imaginary mode, of 165i cm⁻¹, so a lower structure may lie near.", "rev-vdW-DF2": 0.67, "RPBE": 0.68, "BEEF-vdW": 0.83, "r²SCAN+rVV10": 0.57}, {"member": "RuAl(110)", "rev-vdW-DF2": 1.04, "RPBE": 1.04, "BEEF-vdW": 1.05, "r²SCAN+rVV10": 1.12}, {"member": "ScSi(010)", "note": "The top before the deep state may be a magnet, as its test with spin gave no usable energy.", "rev-vdW-DF2": 0.12, "RPBE": 0.24, "BEEF-vdW": 0.22, "r²SCAN+rVV10": 0.17}, {"member": "TaSi₂(10-12)", "rev-vdW-DF2": 0.98, "RPBE": 1.01, "BEEF-vdW": 1.08, "r²SCAN+rVV10": 1.08}, {"member": "Ti(0001)", "note": "The clean slab is 0.02 eV lower with spin in rev-vdW-DF2, with a moment of 5.1 μB. Every method's energy includes that gain, and the structure wasn't relaxed with it. The shallow state is 0.02 eV lower with spin in rev-vdW-DF2, with a moment of 5.5 μB. Every method's energy includes that gain, and the structure wasn't relaxed with it. The deep state is 0.02 eV lower with spin in rev-vdW-DF2, with a moment of 5.5 μB. Every method's energy includes that gain, and the structure wasn't relaxed with it.", "rev-vdW-DF2": 0.56, "RPBE": 0.64, "BEEF-vdW": 0.65, "r²SCAN+rVV10": 0.64}, {"member": "TiN(100)", "note": "The state on the face may be a magnet, as its test with spin gave no usable energy.", "rev-vdW-DF2": 2.03, "RPBE": 2.03, "BEEF-vdW": 2.1, "r²SCAN+rVV10": 2.25}, {"member": "TiSi(210)", "rev-vdW-DF2": 0.33, "RPBE": 0.36, "BEEF-vdW": 0.37, "r²SCAN+rVV10": 0.35}, {"member": "Ti₅Si₃(0001)", "rev-vdW-DF2": 0.74, "RPBE": 0.82, "BEEF-vdW": 0.79, "r²SCAN+rVV10": 0.82}, {"member": "W(100)", "rev-vdW-DF2": 1.71, "RPBE": 1.75, "BEEF-vdW": 1.8, "r²SCAN+rVV10": 1.82}, {"member": "W(110)", "rev-vdW-DF2": 1.68, "RPBE": 1.67, "BEEF-vdW": 1.71, "r²SCAN+rVV10": 1.76}, {"member": "ZrSi₂(021)", "rev-vdW-DF2": 1.13, "RPBE": 1.16, "BEEF-vdW": 1.23, "r²SCAN+rVV10": 1.21}, {"member": "hexagonal MoSi₂(10-11)", "rev-vdW-DF2": 1.42, "RPBE": 1.43, "BEEF-vdW": 1.52, "r²SCAN+rVV10": 1.57}, {"member": "tetragonal MoSi₂(110)", "rev-vdW-DF2": 1.25, "RPBE": 1.24, "BEEF-vdW": 1.31, "r²SCAN+rVV10": 1.32}, {"member": "tetragonal MoSi₂(112)", "rev-vdW-DF2": 1.44, "RPBE": 1.52, "BEEF-vdW": 1.6, "r²SCAN+rVV10": 1.6}, {"member": "tetragonal WSi₂(112)", "rev-vdW-DF2": 1.61, "RPBE": 1.69, "BEEF-vdW": 1.78, "r²SCAN+rVV10": 1.78}, {"member": "γ-TiAl(110)", "rev-vdW-DF2": 0.4, "RPBE": 0.43, "BEEF-vdW": 0.46, "r²SCAN+rVV10": 0.39}, {"member": "δ-Ni₂Si(100)", "note": "The clean slab may be a magnet, as its test with spin gave no usable energy.", "rev-vdW-DF2": 1.16, "RPBE": 1.13, "BEEF-vdW": 1.18, "r²SCAN+rVV10": 1.24}, {"member": "ε-TaN(10-11)", "note": "The top before the deep state is mainly a motion of other atoms than the one that goes in, so its prefactors are rough.", "rev-vdW-DF2": 1.5, "RPBE": 1.55, "BEEF-vdW": 1.55, "r²SCAN+rVV10": 1.54}, {"member": "θ-CuAl₂(001)", "rev-vdW-DF2": 0.43, "RPBE": 0.52, "BEEF-vdW": 0.56, "r²SCAN+rVV10": 0.49}], "agreement": {"margin": 0.05, "all methods": {"on_each_member's_sign": {"agree": 65, "disagree": 0}, "on_each_pair's_order": {"agree": 1838, "disagree": 39, "too_close_to_tell": 203}}, "RPBE against rev-vdW-DF2": {"on_each_member's_sign": {"agree": 65, "disagree": 0}, "on_each_pair's_order": {"agree": 1900, "disagree": 2, "too_close_to_tell": 178}, "mean_difference": -0.00492, "mean_absolute_difference_as_percent_of_the_mean_size": 3.9, "mean_absolute_difference_in_changes_between_members_as_percent_of_their_mean_size": 10.6}, "BEEF-vdW against rev-vdW-DF2": {"on_each_member's_sign": {"agree": 65, "disagree": 0}, "on_each_pair's_order": {"agree": 1872, "disagree": 19, "too_close_to_tell": 189}, "mean_difference": 0.0326, "mean_absolute_difference_as_percent_of_the_mean_size": 6.5, "mean_absolute_difference_in_changes_between_members_as_percent_of_their_mean_size": 15.9}, "r²SCAN+rVV10 against rev-vdW-DF2": {"on_each_member's_sign": {"agree": 65, "disagree": 0}, "on_each_pair's_order": {"agree": 1906, "disagree": 7, "too_close_to_tell": 167}, "mean_difference": 0.0843, "mean_absolute_difference_as_percent_of_the_mean_size": 8.4, "mean_absolute_difference_in_changes_between_members_as_percent_of_their_mean_size": 13.2}}}, {"quantity": "the barrier from the face to the shallow state, in eV", "methods_and_checks": ["Plane-wave PAW DFT in VASP 6.6.1, with its usual datasets at 450 eV. rev-vdW-DF2 made the structures, from the proposals of the learned potential PET-MAD. RPBE, BEEF-vdW and r²SCAN+rVV10 are single points on those, with all lengths scaled to each one's own lattice. The face is an ideal one, in a small cell with no other defect, and energies are electronic unless they say otherwise. The shallow zone is the first 2 to 3 Å under the face, and the deep one the next as many. The values are for one atom going under, while any others stay on the face. Our check against measurements, mostly quoted ones, had only lone atoms in pure metals, with no halogen and only two on a lattice site. It added the interstitials' zero-point energies. For the deepest H's energy against the enthalpy of solution in the bulk, in 14 cases (H), rev-vdW-DF2 was off by a mean 0.11 eV (24% of their mean size), and by 21% in the changes between them, which met our mark. The first figure is 42% in RPBE, 52% in BEEF-vdW and 23% in r²SCAN+rVV10. For the face's state against the deepest, beside the enthalpy of segregation, in 15 cases (C, S, Si and H), rev-vdW-DF2 was off by a mean 0.29 eV (23% of their mean size), and by 56% in the changes between them, which missed our mark. The first figure is 25% in RPBE, 25% in BEEF-vdW and 30% in r²SCAN+rVV10. Those on a lattice site were off by 0.70 eV (50%) and 0.75 eV (79%), against measurements that we had marked beforehand as weak. For the barriers against measured ones, most of which are of diffusion in the bulk and were set beside the inner hop's, in 15 cases (C, H, N and O), rev-vdW-DF2 was off by a mean 0.24 eV (18% of their mean size), and by 34% in the changes between them, which missed our mark. The first figure is 17% in RPBE, 19% in BEEF-vdW and 19% in r²SCAN+rVV10."], "members": [{"member": "Al(111)", "rev-vdW-DF2": 0.55, "RPBE": 0.58, "BEEF-vdW": 0.63, "r²SCAN+rVV10": 0.63}, {"member": "Al₃Sc(111)", "rev-vdW-DF2": 0.62, "RPBE": 0.68, "BEEF-vdW": 0.73, "r²SCAN+rVV10": 0.74}, {"member": "Al₃Ta(110)", "note": "The top before the deep state has a minimum on its outer side that lies 0.21 eV under that side's state, so the barrier from there is that much higher.", "rev-vdW-DF2": 0.66, "RPBE": 0.73, "BEEF-vdW": 0.79, "r²SCAN+rVV10": 0.77}, {"member": "Al₃Ti(110)", "rev-vdW-DF2": 0.5, "RPBE": 0.51, "BEEF-vdW": 0.56, "r²SCAN+rVV10": 0.55}, {"member": "C54-TiSi₂(111)", "rev-vdW-DF2": 0.71, "RPBE": 0.78, "BEEF-vdW": 0.82, "r²SCAN+rVV10": 0.81}, {"member": "C54-TiSi₂(131)", "rev-vdW-DF2": 0.89, "RPBE": 0.88, "BEEF-vdW": 0.96, "r²SCAN+rVV10": 0.91}, {"member": "Co(0001)", "rev-vdW-DF2": 0.98, "RPBE": 0.92, "BEEF-vdW": 0.96, "r²SCAN+rVV10": 1.08}, {"member": "CoSi(100)", "note": "The clean slab may be a magnet, as its test with spin gave no usable energy.", "rev-vdW-DF2": 0.98, "RPBE": 0.97, "BEEF-vdW": 1.04, "r²SCAN+rVV10": 1.08}, {"member": "CoSi₂(110)", "rev-vdW-DF2": 1.06, "RPBE": 1.07, "BEEF-vdW": 1.09, "r²SCAN+rVV10": 1.21}, {"member": "CoSi₂(111)", "rev-vdW-DF2": 1.29, "RPBE": 1.29, "BEEF-vdW": 1.29, "r²SCAN+rVV10": 1.45}, {"member": "CsCl-type RuSi(110)", "rev-vdW-DF2": 1.17, "RPBE": 1.15, "BEEF-vdW": 1.18, "r²SCAN+rVV10": 1.22}, {"member": "Cu(100)", "rev-vdW-DF2": 1.0, "RPBE": 0.95, "BEEF-vdW": 0.93, "r²SCAN+rVV10": 1.15}, {"member": "Cu(110)", "rev-vdW-DF2": 0.89, "RPBE": 0.84, "BEEF-vdW": 0.85, "r²SCAN+rVV10": 0.99}, {"member": "Cu(111)", "rev-vdW-DF2": 0.75, "RPBE": 0.7, "BEEF-vdW": 0.72, "r²SCAN+rVV10": 0.83}, {"member": "Ir(100)", "note": "The state on the face wasn't fully relaxed, and has a force of 0.03 eV/Å.", "rev-vdW-DF2": 2.0, "RPBE": 1.92, "BEEF-vdW": 1.9, "r²SCAN+rVV10": 2.11}, {"member": "Ir(111)", "rev-vdW-DF2": 1.69, "RPBE": 1.63, "BEEF-vdW": 1.63, "r²SCAN+rVV10": 1.77}, {"member": "IrSi(011)", "note": "The top before the deep state has a whole plane of the film shifted sideways by 0.3 Å, so its energy may depend on the slab's size.", "rev-vdW-DF2": 1.34, "RPBE": 1.37, "BEEF-vdW": 1.35, "r²SCAN+rVV10": 1.48}, {"member": "MnP-type RhSi(011)", "rev-vdW-DF2": 1.11, "RPBE": 1.05, "BEEF-vdW": 1.07, "r²SCAN+rVV10": 1.18}, {"member": "Mo(100)", "rev-vdW-DF2": 1.23, "RPBE": 1.24, "BEEF-vdW": 1.26, "r²SCAN+rVV10": 1.28}, {"member": "Mo(110)", "rev-vdW-DF2": 1.46, "RPBE": 1.44, "BEEF-vdW": 1.48, "r²SCAN+rVV10": 1.53}, {"member": "Mo(111)", "note": "The top before the shallow state may be a magnet, as its test with spin gave no usable energy.", "rev-vdW-DF2": 1.47, "RPBE": 1.47, "BEEF-vdW": 1.51, "r²SCAN+rVV10": 1.54}, {"member": "Mo(321)", "rev-vdW-DF2": 1.44, "RPBE": 1.45, "BEEF-vdW": 1.48, "r²SCAN+rVV10": 1.53}, {"member": "Mo₃Si(110)", "rev-vdW-DF2": 0.91, "RPBE": 0.9, "BEEF-vdW": 0.95, "r²SCAN+rVV10": 0.93}, {"member": "Nb(110)", "rev-vdW-DF2": 0.89, "RPBE": 0.9, "BEEF-vdW": 0.94, "r²SCAN+rVV10": 0.91}, {"member": "Ni(100)", "rev-vdW-DF2": 1.02, "RPBE": 0.98, "BEEF-vdW": 0.97, "r²SCAN+rVV10": 1.2}, {"member": "Ni(111)", "rev-vdW-DF2": 0.79, "RPBE": 0.73, "BEEF-vdW": 0.75, "r²SCAN+rVV10": 0.83}, {"member": "NiAl(100)", "note": "The clean slab may be a magnet, as its test with spin gave no usable energy.", "rev-vdW-DF2": 1.37, "RPBE": 1.44, "BEEF-vdW": 1.55, "r²SCAN+rVV10": 1.52}, {"member": "NiAl(110)", "rev-vdW-DF2": 1.24, "RPBE": 1.25, "BEEF-vdW": 1.27, "r²SCAN+rVV10": 1.4}, {"member": "NiSi(010)", "rev-vdW-DF2": 1.3, "RPBE": 1.35, "BEEF-vdW": 1.43, "r²SCAN+rVV10": 1.44}, {"member": "NiSi(111)", "note": "The top before the shallow state may be too high, as another route couldn't be settled in DFT. Its proposed saddle didn't converge.", "rev-vdW-DF2": 1.28, "RPBE": 1.32, "BEEF-vdW": 1.41, "r²SCAN+rVV10": 1.44}, {"member": "NiSi₂(111)", "rev-vdW-DF2": 1.68, "RPBE": 1.72, "BEEF-vdW": 1.78, "r²SCAN+rVV10": 2.0}, {"member": "Pd(100)", "rev-vdW-DF2": 0.4, "RPBE": 0.31, "BEEF-vdW": 0.29, "r²SCAN+rVV10": 0.4}, {"member": "Pd(111)", "rev-vdW-DF2": 0.41, "RPBE": 0.34, "BEEF-vdW": 0.33, "r²SCAN+rVV10": 0.42}, {"member": "Pt(111)", "rev-vdW-DF2": 0.93, "RPBE": 0.86, "BEEF-vdW": 0.87, "r²SCAN+rVV10": 1.0}, {"member": "PtSi(011)", "note": "The state on the face may be a magnet, as its test with spin gave no usable energy. The shallow state has one of the film's atoms 1.4 Å off its site, so its energy includes that rearrangement. The top before the deep state isn't on PET-MAD's lowest route, which gave none in DFT, so it may be too high. The path has a hump, at which no saddle was found.", "rev-vdW-DF2": 1.97, "RPBE": 2.02, "BEEF-vdW": 2.15, "r²SCAN+rVV10": 2.21}, {"member": "Rh(100)", "rev-vdW-DF2": 1.19, "RPBE": 1.07, "BEEF-vdW": 1.06, "r²SCAN+rVV10": 1.24}, {"member": "Rh(110)", "rev-vdW-DF2": 0.75, "RPBE": 0.67, "BEEF-vdW": 0.67, "r²SCAN+rVV10": 0.75}, {"member": "Rh(111)", "rev-vdW-DF2": 0.79, "RPBE": 0.71, "BEEF-vdW": 0.72, "r²SCAN+rVV10": 0.81}, {"member": "Rh(211)", "rev-vdW-DF2": 0.89, "RPBE": 0.81, "BEEF-vdW": 0.81, "r²SCAN+rVV10": 0.92}, {"member": "RhAl(110)", "rev-vdW-DF2": 1.2, "RPBE": 1.2, "BEEF-vdW": 1.2, "r²SCAN+rVV10": 1.31}, {"member": "Ru(0001)", "rev-vdW-DF2": 1.08, "RPBE": 1.02, "BEEF-vdW": 1.03, "r²SCAN+rVV10": 1.11}, {"member": "Ru(10-10)", "rev-vdW-DF2": 1.19, "RPBE": 1.12, "BEEF-vdW": 1.13, "r²SCAN+rVV10": 1.22}, {"member": "Ru(10-11)", "rev-vdW-DF2": 1.58, "RPBE": 1.5, "BEEF-vdW": 1.5, "r²SCAN+rVV10": 1.64}, {"member": "Ru(10-15)", "rev-vdW-DF2": 1.27, "RPBE": 1.23, "BEEF-vdW": 1.24, "r²SCAN+rVV10": 1.32}, {"member": "RuAl(100)", "note": "The shallow state has an imaginary mode, of 165i cm⁻¹, so a lower structure may lie near.", "rev-vdW-DF2": 1.27, "RPBE": 1.26, "BEEF-vdW": 1.44, "r²SCAN+rVV10": 1.22}, {"member": "RuAl(110)", "rev-vdW-DF2": 1.01, "RPBE": 1.02, "BEEF-vdW": 1.03, "r²SCAN+rVV10": 1.1}, {"member": "ScSi(010)", "note": "The top before the deep state may be a magnet, as its test with spin gave no usable energy.", "rev-vdW-DF2": 1.35, "RPBE": 1.42, "BEEF-vdW": 1.47, "r²SCAN+rVV10": 1.49}, {"member": "TaSi₂(10-12)", "rev-vdW-DF2": 1.03, "RPBE": 1.03, "BEEF-vdW": 1.05, "r²SCAN+rVV10": 1.09}, {"member": "Ti(0001)", "note": "The clean slab is 0.02 eV lower with spin in rev-vdW-DF2, with a moment of 5.1 μB. Every method's energy includes that gain, and the structure wasn't relaxed with it. The shallow state is 0.02 eV lower with spin in rev-vdW-DF2, with a moment of 5.5 μB. Every method's energy includes that gain, and the structure wasn't relaxed with it. The deep state is 0.02 eV lower with spin in rev-vdW-DF2, with a moment of 5.5 μB. Every method's energy includes that gain, and the structure wasn't relaxed with it.", "rev-vdW-DF2": 0.98, "RPBE": 1.02, "BEEF-vdW": 1.05, "r²SCAN+rVV10": 1.03}, {"member": "TiSi(210)", "rev-vdW-DF2": 0.49, "RPBE": 0.51, "BEEF-vdW": 0.53, "r²SCAN+rVV10": 0.54}, {"member": "Ti₅Si₃(0001)", "rev-vdW-DF2": 0.8, "RPBE": 0.84, "BEEF-vdW": 0.85, "r²SCAN+rVV10": 0.88}, {"member": "W(100)", "rev-vdW-DF2": 1.65, "RPBE": 1.68, "BEEF-vdW": 1.72, "r²SCAN+rVV10": 1.74}, {"member": "W(110)", "rev-vdW-DF2": 1.78, "RPBE": 1.76, "BEEF-vdW": 1.81, "r²SCAN+rVV10": 1.86}, {"member": "ZrSi₂(021)", "rev-vdW-DF2": 0.83, "RPBE": 0.9, "BEEF-vdW": 0.95, "r²SCAN+rVV10": 0.94}, {"member": "hexagonal MoSi₂(10-11)", "rev-vdW-DF2": 1.12, "RPBE": 1.13, "BEEF-vdW": 1.14, "r²SCAN+rVV10": 1.2}, {"member": "tetragonal MoSi₂(110)", "rev-vdW-DF2": 1.31, "RPBE": 1.29, "BEEF-vdW": 1.38, "r²SCAN+rVV10": 1.39}, {"member": "tetragonal MoSi₂(112)", "rev-vdW-DF2": 1.69, "RPBE": 1.78, "BEEF-vdW": 1.88, "r²SCAN+rVV10": 1.89}, {"member": "tetragonal WSi₂(112)", "rev-vdW-DF2": 1.79, "RPBE": 1.9, "BEEF-vdW": 2.0, "r²SCAN+rVV10": 2.01}, {"member": "γ-TiAl(110)", "rev-vdW-DF2": 0.94, "RPBE": 0.95, "BEEF-vdW": 1.0, "r²SCAN+rVV10": 1.01}, {"member": "δ-Ni₂Si(100)", "note": "The clean slab may be a magnet, as its test with spin gave no usable energy.", "rev-vdW-DF2": 1.0, "RPBE": 1.02, "BEEF-vdW": 1.06, "r²SCAN+rVV10": 1.11}, {"member": "ε-TaN(10-11)", "note": "The top before the deep state is mainly a motion of other atoms than the one that goes in, so its prefactors are rough.", "rev-vdW-DF2": 1.35, "RPBE": 1.37, "BEEF-vdW": 1.41, "r²SCAN+rVV10": 1.4}, {"member": "θ-CuAl₂(001)", "rev-vdW-DF2": 0.83, "RPBE": 0.93, "BEEF-vdW": 0.97, "r²SCAN+rVV10": 0.93}], "agreement": {"margin": 0.05, "all methods": {"on_each_member's_sign": {"agree": 62, "disagree": 0}, "on_each_pair's_order": {"agree": 1604, "disagree": 45, "too_close_to_tell": 242}}, "RPBE against rev-vdW-DF2": {"on_each_member's_sign": {"agree": 62, "disagree": 0}, "on_each_pair's_order": {"agree": 1663, "disagree": 8, "too_close_to_tell": 220}, "mean_difference": -0.00419, "mean_absolute_difference_as_percent_of_the_mean_size": 3.9, "mean_absolute_difference_in_changes_between_members_as_percent_of_their_mean_size": 14.3}, "BEEF-vdW against rev-vdW-DF2": {"on_each_member's_sign": {"agree": 62, "disagree": 0}, "on_each_pair's_order": {"agree": 1640, "disagree": 20, "too_close_to_tell": 231}, "mean_difference": 0.0303, "mean_absolute_difference_as_percent_of_the_mean_size": 6.4, "mean_absolute_difference_in_changes_between_members_as_percent_of_their_mean_size": 22.0}, "r²SCAN+rVV10 against rev-vdW-DF2": {"on_each_member's_sign": {"agree": 62, "disagree": 0}, "on_each_pair's_order": {"agree": 1675, "disagree": 3, "too_close_to_tell": 213}, "mean_difference": 0.0895, "mean_absolute_difference_as_percent_of_the_mean_size": 8.2, "mean_absolute_difference_in_changes_between_members_as_percent_of_their_mean_size": 15.9}}}, {"quantity": "the barrier from the shallow state to the deep state, in eV", "methods_and_checks": ["Plane-wave PAW DFT in VASP 6.6.1, with its usual datasets at 450 eV. rev-vdW-DF2 made the structures, from the proposals of the learned potential PET-MAD. RPBE, BEEF-vdW and r²SCAN+rVV10 are single points on those, with all lengths scaled to each one's own lattice. The face is an ideal one, in a small cell with no other defect, and energies are electronic unless they say otherwise. The shallow zone is the first 2 to 3 Å under the face, and the deep one the next as many. The values are for one atom going under, while any others stay on the face. Our check against measurements, mostly quoted ones, had only lone atoms in pure metals, with no halogen and only two on a lattice site. It added the interstitials' zero-point energies. For the deepest H's energy against the enthalpy of solution in the bulk, in 14 cases (H), rev-vdW-DF2 was off by a mean 0.11 eV (24% of their mean size), and by 21% in the changes between them, which met our mark. The first figure is 42% in RPBE, 52% in BEEF-vdW and 23% in r²SCAN+rVV10. For the face's state against the deepest, beside the enthalpy of segregation, in 15 cases (C, S, Si and H), rev-vdW-DF2 was off by a mean 0.29 eV (23% of their mean size), and by 56% in the changes between them, which missed our mark. The first figure is 25% in RPBE, 25% in BEEF-vdW and 30% in r²SCAN+rVV10. Those on a lattice site were off by 0.70 eV (50%) and 0.75 eV (79%), against measurements that we had marked beforehand as weak. For the barriers against measured ones, most of which are of diffusion in the bulk and were set beside the inner hop's, in 15 cases (C, H, N and O), rev-vdW-DF2 was off by a mean 0.24 eV (18% of their mean size), and by 34% in the changes between them, which missed our mark. The first figure is 17% in RPBE, 19% in BEEF-vdW and 19% in r²SCAN+rVV10."], "members": [{"member": "Al(111)", "rev-vdW-DF2": 0.26, "RPBE": 0.25, "BEEF-vdW": 0.27, "r²SCAN+rVV10": 0.28}, {"member": "Al₃Sc(111)", "rev-vdW-DF2": 0.37, "RPBE": 0.33, "BEEF-vdW": 0.35, "r²SCAN+rVV10": 0.36}, {"member": "Al₃Ti(110)", "rev-vdW-DF2": 0.19, "RPBE": 0.18, "BEEF-vdW": 0.18, "r²SCAN+rVV10": 0.2}, {"member": "C54-TiSi₂(111)", "rev-vdW-DF2": 0.52, "RPBE": 0.48, "BEEF-vdW": 0.51, "r²SCAN+rVV10": 0.54}, {"member": "C54-TiSi₂(131)", "rev-vdW-DF2": 0.36, "RPBE": 0.38, "BEEF-vdW": 0.39, "r²SCAN+rVV10": 0.41}, {"member": "Co(0001)", "rev-vdW-DF2": 0.5, "RPBE": 0.49, "BEEF-vdW": 0.49, "r²SCAN+rVV10": 0.53}, {"member": "CoSi₂(111)", "rev-vdW-DF2": 0.34, "RPBE": 0.3, "BEEF-vdW": 0.29, "r²SCAN+rVV10": 0.3}, {"member": "CsCl-type RuSi(110)", "rev-vdW-DF2": 0.72, "RPBE": 0.68, "BEEF-vdW": 0.69, "r²SCAN+rVV10": 0.79}, {"member": "Cu(100)", "rev-vdW-DF2": 0.23, "RPBE": 0.22, "BEEF-vdW": 0.2, "r²SCAN+rVV10": 0.27}, {"member": "Cu(110)", "rev-vdW-DF2": 0.4, "RPBE": 0.37, "BEEF-vdW": 0.36, "r²SCAN+rVV10": 0.45}, {"member": "Cu(111)", "rev-vdW-DF2": 0.34, "RPBE": 0.33, "BEEF-vdW": 0.3, "r²SCAN+rVV10": 0.4}, {"member": "Ir(100)", "note": "The state on the face wasn't fully relaxed, and has a force of 0.03 eV/Å.", "rev-vdW-DF2": 0.28, "RPBE": 0.26, "BEEF-vdW": 0.26, "r²SCAN+rVV10": 0.27}, {"member": "Ir(111)", "rev-vdW-DF2": 0.34, "RPBE": 0.33, "BEEF-vdW": 0.33, "r²SCAN+rVV10": 0.37}, {"member": "Ir(211)", "rev-vdW-DF2": 0.59, "RPBE": 0.57, "BEEF-vdW": 0.57, "r²SCAN+rVV10": 0.61}, {"member": "IrAl(110)", "rev-vdW-DF2": 0.81, "RPBE": 0.76, "BEEF-vdW": 0.75, "r²SCAN+rVV10": 0.84}, {"member": "IrSi(011)", "note": "The top before the deep state has a whole plane of the film shifted sideways by 0.3 Å, so its energy may depend on the slab's size.", "rev-vdW-DF2": 0.33, "RPBE": 0.31, "BEEF-vdW": 0.34, "r²SCAN+rVV10": 0.33}, {"member": "MnP-type RhSi(011)", "rev-vdW-DF2": 0.48, "RPBE": 0.44, "BEEF-vdW": 0.44, "r²SCAN+rVV10": 0.47}, {"member": "Mo(100)", "rev-vdW-DF2": 0.36, "RPBE": 0.35, "BEEF-vdW": 0.34, "r²SCAN+rVV10": 0.39}, {"member": "Mo(110)", "rev-vdW-DF2": 0.25, "RPBE": 0.24, "BEEF-vdW": 0.23, "r²SCAN+rVV10": 0.26}, {"member": "Mo(111)", "note": "The top before the shallow state may be a magnet, as its test with spin gave no usable energy.", "rev-vdW-DF2": 0.24, "RPBE": 0.22, "BEEF-vdW": 0.21, "r²SCAN+rVV10": 0.24}, {"member": "Mo(321)", "rev-vdW-DF2": 0.23, "RPBE": 0.21, "BEEF-vdW": 0.21, "r²SCAN+rVV10": 0.23}, {"member": "Nb(110)", "rev-vdW-DF2": 0.14, "RPBE": 0.14, "BEEF-vdW": 0.14, "r²SCAN+rVV10": 0.15}, {"member": "Ni(100)", "rev-vdW-DF2": 0.34, "RPBE": 0.33, "BEEF-vdW": 0.33, "r²SCAN+rVV10": 0.34}, {"member": "Ni(111)", "rev-vdW-DF2": 0.48, "RPBE": 0.46, "BEEF-vdW": 0.46, "r²SCAN+rVV10": 0.51}, {"member": "NiAl(100)", "note": "The clean slab may be a magnet, as its test with spin gave no usable energy.", "rev-vdW-DF2": 0.42, "RPBE": 0.4, "BEEF-vdW": 0.41, "r²SCAN+rVV10": 0.5}, {"member": "NiAl(110)", "rev-vdW-DF2": 0.61, "RPBE": 0.58, "BEEF-vdW": 0.56, "r²SCAN+rVV10": 0.64}, {"member": "NiSi(010)", "rev-vdW-DF2": 0.35, "RPBE": 0.35, "BEEF-vdW": 0.37, "r²SCAN+rVV10": 0.32}, {"member": "NiSi(111)", "note": "The top before the shallow state may be too high, as another route couldn't be settled in DFT. Its proposed saddle didn't converge.", "rev-vdW-DF2": 0.4, "RPBE": 0.39, "BEEF-vdW": 0.4, "r²SCAN+rVV10": 0.37}, {"member": "NiSi₂(111)", "rev-vdW-DF2": 0.68, "RPBE": 0.7, "BEEF-vdW": 0.74, "r²SCAN+rVV10": 0.74}, {"member": "Pd(100)", "rev-vdW-DF2": 0.22, "RPBE": 0.2, "BEEF-vdW": 0.2, "r²SCAN+rVV10": 0.24}, {"member": "Pd(111)", "rev-vdW-DF2": 0.33, "RPBE": 0.28, "BEEF-vdW": 0.26, "r²SCAN+rVV10": 0.33}, {"member": "PtSi(011)", "note": "The state on the face may be a magnet, as its test with spin gave no usable energy. The shallow state has one of the film's atoms 1.4 Å off its site, so its energy includes that rearrangement. The top before the deep state isn't on PET-MAD's lowest route, which gave none in DFT, so it may be too high. The path has a hump, at which no saddle was found.", "rev-vdW-DF2": 0.75, "RPBE": 0.76, "BEEF-vdW": 0.76, "r²SCAN+rVV10": 0.91}, {"member": "Rh(100)", "rev-vdW-DF2": 0.38, "RPBE": 0.36, "BEEF-vdW": 0.36, "r²SCAN+rVV10": 0.38}, {"member": "Rh(110)", "rev-vdW-DF2": 0.42, "RPBE": 0.4, "BEEF-vdW": 0.4, "r²SCAN+rVV10": 0.43}, {"member": "Rh(111)", "rev-vdW-DF2": 0.59, "RPBE": 0.55, "BEEF-vdW": 0.54, "r²SCAN+rVV10": 0.61}, {"member": "Rh(211)", "rev-vdW-DF2": 0.54, "RPBE": 0.51, "BEEF-vdW": 0.5, "r²SCAN+rVV10": 0.56}, {"member": "RhAl(110)", "rev-vdW-DF2": 0.62, "RPBE": 0.57, "BEEF-vdW": 0.56, "r²SCAN+rVV10": 0.63}, {"member": "Ru(0001)", "rev-vdW-DF2": 0.6, "RPBE": 0.59, "BEEF-vdW": 0.58, "r²SCAN+rVV10": 0.63}, {"member": "Ru(10-10)", "rev-vdW-DF2": 0.61, "RPBE": 0.59, "BEEF-vdW": 0.59, "r²SCAN+rVV10": 0.64}, {"member": "Ru(10-11)", "rev-vdW-DF2": 0.37, "RPBE": 0.37, "BEEF-vdW": 0.37, "r²SCAN+rVV10": 0.39}, {"member": "RuAl(100)", "note": "The shallow state has an imaginary mode, of 165i cm⁻¹, so a lower structure may lie near.", "rev-vdW-DF2": 0.18, "RPBE": 0.18, "BEEF-vdW": 0.15, "r²SCAN+rVV10": 0.15}, {"member": "RuAl(110)", "rev-vdW-DF2": 0.26, "RPBE": 0.24, "BEEF-vdW": 0.24, "r²SCAN+rVV10": 0.23}, {"member": "ScSi(010)", "note": "The top before the deep state may be a magnet, as its test with spin gave no usable energy.", "rev-vdW-DF2": 0.28, "RPBE": 0.26, "BEEF-vdW": 0.27, "r²SCAN+rVV10": 0.28}, {"member": "Ti(0001)", "note": "The clean slab is 0.02 eV lower with spin in rev-vdW-DF2, with a moment of 5.1 μB. Every method's energy includes that gain, and the structure wasn't relaxed with it. The shallow state is 0.02 eV lower with spin in rev-vdW-DF2, with a moment of 5.5 μB. Every method's energy includes that gain, and the structure wasn't relaxed with it. The deep state is 0.02 eV lower with spin in rev-vdW-DF2, with a moment of 5.5 μB. Every method's energy includes that gain, and the structure wasn't relaxed with it.", "rev-vdW-DF2": 0.44, "RPBE": 0.48, "BEEF-vdW": 0.46, "r²SCAN+rVV10": 0.54}, {"member": "TiN(100)", "note": "The state on the face may be a magnet, as its test with spin gave no usable energy.", "rev-vdW-DF2": 1.01, "RPBE": 1.06, "BEEF-vdW": 1.04, "r²SCAN+rVV10": 1.04}, {"member": "TiSi(210)", "rev-vdW-DF2": 0.9, "RPBE": 0.85, "BEEF-vdW": 0.88, "r²SCAN+rVV10": 0.92}, {"member": "Ti₅Si₃(0001)", "rev-vdW-DF2": 0.37, "RPBE": 0.33, "BEEF-vdW": 0.36, "r²SCAN+rVV10": 0.41}, {"member": "W(100)", "rev-vdW-DF2": 0.42, "RPBE": 0.41, "BEEF-vdW": 0.43, "r²SCAN+rVV10": 0.46}, {"member": "W(110)", "rev-vdW-DF2": 0.37, "RPBE": 0.37, "BEEF-vdW": 0.37, "r²SCAN+rVV10": 0.39}, {"member": "ZrSi₂(021)", "rev-vdW-DF2": 0.53, "RPBE": 0.49, "BEEF-vdW": 0.52, "r²SCAN+rVV10": 0.54}, {"member": "tetragonal MoSi₂(110)", "rev-vdW-DF2": 0.58, "RPBE": 0.58, "BEEF-vdW": 0.59, "r²SCAN+rVV10": 0.6}, {"member": "tetragonal MoSi₂(112)", "rev-vdW-DF2": 0.3, "RPBE": 0.29, "BEEF-vdW": 0.29, "r²SCAN+rVV10": 0.31}, {"member": "tetragonal WSi₂(112)", "rev-vdW-DF2": 0.39, "RPBE": 0.38, "BEEF-vdW": 0.38, "r²SCAN+rVV10": 0.4}, {"member": "γ-TiAl(110)", "rev-vdW-DF2": 0.47, "RPBE": 0.44, "BEEF-vdW": 0.46, "r²SCAN+rVV10": 0.5}, {"member": "δ-Ni₂Si(100)", "note": "The clean slab may be a magnet, as its test with spin gave no usable energy.", "rev-vdW-DF2": 0.59, "RPBE": 0.54, "BEEF-vdW": 0.54, "r²SCAN+rVV10": 0.64}, {"member": "θ-CuAl₂(001)", "rev-vdW-DF2": 0.24, "RPBE": 0.25, "BEEF-vdW": 0.25, "r²SCAN+rVV10": 0.31}], "agreement": {"margin": 0.05, "all methods": {"on_each_member's_sign": {"agree": 56, "disagree": 0}, "on_each_pair's_order": {"agree": 1167, "disagree": 2, "too_close_to_tell": 371}}, "RPBE against rev-vdW-DF2": {"on_each_member's_sign": {"agree": 56, "disagree": 0}, "on_each_pair's_order": {"agree": 1220, "disagree": 0, "too_close_to_tell": 320}, "mean_difference": -0.0168, "mean_absolute_difference_as_percent_of_the_mean_size": 5.1, "mean_absolute_difference_in_changes_between_members_as_percent_of_their_mean_size": 11.4}, "BEEF-vdW against rev-vdW-DF2": {"on_each_member's_sign": {"agree": 56, "disagree": 0}, "on_each_pair's_order": {"agree": 1204, "disagree": 0, "too_close_to_tell": 336}, "mean_difference": -0.0152, "mean_absolute_difference_as_percent_of_the_mean_size": 5.3, "mean_absolute_difference_in_changes_between_members_as_percent_of_their_mean_size": 13.3}, "r²SCAN+rVV10 against rev-vdW-DF2": {"on_each_member's_sign": {"agree": 56, "disagree": 0}, "on_each_pair's_order": {"agree": 1205, "disagree": 1, "too_close_to_tell": 334}, "mean_difference": 0.0225, "mean_absolute_difference_as_percent_of_the_mean_size": 6.7, "mean_absolute_difference_in_changes_between_members_as_percent_of_their_mean_size": 17.3}}}]}